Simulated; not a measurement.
{"formula": "C13H13BrO3", "space_group": "Cc", "property": "Bader charges", "method": {"name": "r²SCAN+rVV10, with Bader's analysis of the density", "program": "our DFT code", "known_error": "In our tests on over 100 crystals, our DFT code's and VASP's mean charges of an element differed by 0.01 e in the median, and by about 0.3 e at most, in perchlorates, where our DFT code's match a calculation with all the electrons."}, "notes": ["Sites are numbered by element in the order of the structure's list, and are given only where an element's atoms differ by 0.05 e or more.", "A Bader charge is not an oxidation state: in a salt it's usually smaller, and in an alloy it also counts how the atoms share the space.", "Our own script averages the atoms' charges, and gives any maximum of the density on a bond between two like atoms of a non-metal or metalloid to those atoms.", "The remaining notes are on the crystal's structure and ground state.", "In a crystal of molecules, the gap in r²SCAN+rVV10 was typically 35 to 45% narrower than by G₀W₀ in our tests."], "structure": {"cell": {"a": 7.133, "b": 15.43, "c": 10.409, "beta": 102.6}, "sites": [["C", "4a", 0, 0.0305, 0], ["C", "4a", -0.0021, 0.3865, 0.9258], ["C", "4a", 0.0236, 0.1834, 0.2649], ["C", "4a", 0.0495, 0.3139, 0.8623], ["C", "4a", 0.1159, 0.4118, 0.0439], ["C", "4a", 0.1802, 0.1054, 0.8728], ["C", "4a", 0.2164, 0.2675, 0.9149], ["C", "4a", 0.2685, 0.1889, 0.8478], ["C", "4a", 0.2813, 0.3663, 0.1003], ["C", "4a", 0.3197, 0.1918, 0.7119], ["C", "4a", 0.331, 0.2945, 0.0344], ["C", "4a", 0.3617, 0.2787, 0.6578], ["C", "4a", 0.4766, 0.1761, 0.8277], ["H", "4a", 0.0447, 0.3861, 0.3538], ["H", "4a", 0.1069, 0.0209, 0.5221], ["H", "4a", 0.141, 0.1571, 0.2249], ["H", "4a", 0.2379, 0.3222, 0.6365], ["H", "4a", 0.2628, 0.1395, 0.6455], ["H", "4a", 0.3709, 0.3875, 0.1926], ["H", "4a", 0.3694, 0.0769, 0.3839], ["H", "4a", 0.408, 0.268, 0.5659], ["H", "4a", 0.3864, 0.4881, 0.4161], ["H", "4a", 0.441, 0.4562, 0.5857], ["H", "4a", 0.4621, 0.2594, 0.0749], ["H", "4a", 0.456, 0.2076, 0.2713], ["H", "4a", 0.4718, 0.3671, 0.822], ["O", "4a", 0.0884, 0.1101, 0.972], ["O", "4a", 0.1009, 0.2538, 0.3526], ["O", "4a", 0.1892, 0.0392, 0.8108], ["Br", "4a", 0.0505, 0.4882, 0.6323]], "relaxed_in": "r²SCAN+rVV10", "starting_structure": "a measured one from the Crystallography Open Database"}, "values": {"mean_charges_e": {"C": 0.21, "H": 0.06, "O": -1.17, "Br": -0.1}, "charges_of_unlike_sites_e": {"C1": 0.43, "C2": 0.0, "C3": 0.44, "C4": -0.03, "C5": -0.13, "C6": 1.62, "C7": 0.03, "C8": -0.07, "C9": 0.0, "C10": -0.04, "C11": -0.03, "C12": 0.02, "C13": 0.53, "H1": 0.1, "H2": 0.06, "H3": 0.04, "H4": 0.02, "H5": 0.08, "H6": 0.07, "H7": 0.12, "H8": 0.07, "H9": 0.05, "H10": 0.06, "H11": 0.06, "H12": 0.06, "H13": 0.03, "O1": -1.15, "O2": -1.11, "O3": -1.24}, "mean_basin_volumes_Å3": {"C": 8.9, "H": 6.3, "O": 15.3, "Br": 34.7}}, "ground_state": {"method": "r²SCAN+rVV10", "program": "our DFT code", "energy_above_hull_meV_per_atom": 243, "magnetic_order": "none"}, "run_times": {"this_property": ["Our DFT code, r²SCAN+rVV10 single point with Bader charges (60 atoms, 80 k-points): 46 s on 16 vCPUs (Intel Xeon)."]}}